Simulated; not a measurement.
{"formula": "La2RhIrP2O2", "space_group": "P-4m2", "property": "electric field gradients and quadrupole couplings", "method": {"name": "r²SCAN", "program": "dft", "known_error": "In our tests on 74 crystals, 83 quadrupole couplings of various elements lay typically 10% from the measured ones, and within 25% four times in five, though small ones can be far off."}, "notes": ["Spin–orbit coupling is left out, which can move the gradients at and beside Ir. In our tests it moved some heavy elements' by next to nothing, and Bi's in Bi₂Se₃ by over half."], "caution": "Some of these results are doubtful; see the notes after them.", "structure": {"cell": {"a": 4.019, "c": 8.619}, "sites": [["La", "2g", 0, 0.5, 0.3554], ["Rh", "1a", 0, 0, 0], ["Ir", "1b", 0.5, 0.5, 0], ["P", "2g", 0, 0.5, 0.8565], ["O", "1c", 0.5, 0.5, 0.5], ["O", "1d", 0, 0, 0.5]], "relaxed_in": "r²SCAN", "starting_structure": "a calculated one from the Open Quantum Materials Database"}, "values": {"sites": null}, "ground_state": {"method": "r²SCAN", "program": "dft", "energy_above_hull_meV_per_atom": 0, "magnetic_order": "none"}, "notes_on_the_results": {"notes": ["The gradients are for atoms at rest. Vzz is the tensor's principal value of largest size, in 10²¹ V/m², and η its asymmetry. C_Q is the size of eQVzz/h, for ¹⁹¹Ir, which has spin 3/2 and Q = +816 mb (Stone, IAEA, INDC(NDS)-0833, 2021). A site's number counts its element's sites in the structure's order. None is given as a value, since a gradient at Ir didn't settle.", "The gradient at Ir didn't settle, since its Vzz of about +4.11 changes by 1.55 on a coarser mesh of k-points.", "Vzz at other sites: La +2.90, Rh +1.04, P −3.29, O1 +1.23, O2 +1.18.", "At another element's site that isn't called unsure, a coarser mesh of k-points may change the gradient by up to a quarter, or by 0.04 × 10²¹ V/m² where it is small."]}, "run_times": {"this_property": ["r²SCAN single point with electric field gradients (8 atoms, 2,800 k-points, 800 eV cutoff): 48 s on 16 vCPUs (AMD EPYC).", "r²SCAN single point with electric field gradients (8 atoms, 1,280 k-points, 800 eV cutoff): 1.7 min on 4 vCPUs (AMD EPYC).", "Together these used 20 vCPU-minutes."]}}